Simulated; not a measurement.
{"material": "amorphous Ca₀.₆Be₀.₄O₁ on GaN", "family": "amorphous insulators on GaN and silicon carbide", "design": {"channel": "GaN", "host": "Ca", "guest": "Be", "share": 0.4, "nitrogen": 0}, "what": "one cell of amorphous Ca₀.₆Be₀.₄O₁", "formula": "Be25Ca38O63", "method": "Quenched from the melt with the learned potential PET-MAD, which also gave the vibrations, and relaxed with its cell in r²SCAN (our DFT code). The gap with vibrations is from one snapshot, so its difference from the gap at rest is noisy. A gap is at Γ. It passes over one filled level for every 20 anions, and up to as many empty ones that are spread over fewer than ten atoms. The optical permittivity is from r²SCAN in VASP.", "check_against_measurements": {"summary": "Barriers for holes were compared with 18 photoemission values from three groups, mostly of simple oxides on GaN. A change of insulator within one group's values was 0.63 eV off, against 1.03 eV for predicting no change, but among the metal oxides alone it was hardly better than predicting no change. Barriers for electrons failed the same check (1.6 eV off, no better than no change), and oxynitrides, the interface's own dipole and the other properties are unchecked.", "properties": {"barrier for holes": {"bar": "missed, with an error in a change of 0.63 eV, where 0.5 was allowed and predicting no change gives 1.03", "least_change_taken_as_resolved": "0.65 eV"}}, "failed": {"barrier for electrons": "an error in a change of 1.63 eV, against a bar of 0.50 and 1.60 for predicting no change"}}, "known_limit": "Against 12 measured cases on GaN and SiC, ten of this method's conduction edges were within about 0.8 eV, as often high as low. MgO's was about 3 eV too low, and that of an oxide of Al and Ti 1.5 eV too high. So a change in the barrier for electrons between insulators was no better than predicting none.", "caveats": ["By our own rule, a cell is partly crystallised if its cations' strongest Bragg peak is over half a perfect crystal's. Glassy ones have 0.15 to 0.4 of it, and some lie between.", "The hybrid's gaps of these glasses can miss those of real films by about 2 eV either way. Silica's is 9.9 eV against a measured 8.9 (Afanas'ev and Stesmans, 2000), and MgO's barriers on GaN are 2.3 eV for holes and 0.1 for electrons, against a measured 1.2 and 2.8 (Supardan and colleagues, 2019)."], "quench_ps": 14.4, "partly_crystallised": false, "density_g_cm3": 2.634, "optical_permittivity_zz": 2.945, "gap_ev": {"r2scan": 3.404, "hse06": 4.422, "dielectric_dependent_pbe0": 5.94, "dielectric_dependent_pbe0_with_vibrations": 5.785}, "cations": {"Be": {"anions_around": 3.4, "median_bond_angstrom": 1.585}, "Ca": {"anions_around": 5.474, "median_bond_angstrom": 2.332}}, "largest_force_left_ev_angstrom": 0.029, "structure_from_learned_potential": {"lattice_angstrom": [[12.064, 0.0, 0.0], [0.0, 12.064, 0.0], [0.0, 0.0, 12.064]], "sites_fractional": [["Be", 0.0324, 0.1649, 0.4703], ["Ca", 0.0336, 0.0842, 0.1604], ["O", 0.462, 0.8435, 0.9509], ["O", 0.6735, 0.5387, 0.8841], ["Ca", 0.8248, 0.9373, 0.7682], ["Be", 0.8267, 0.9105, 0.0248], ["O", 0.661, 0.4031, 0.6945], ["Be", 0.541, 0.6379, 0.5906], ["Ca", 0.9613, 0.7188, 0.5923], ["O", 0.8614, 0.4034, 0.5853], ["O", 0.8766, 0.1657, 0.0052], ["O", 0.7005, 0.9388, 0.0157], ["Ca", 0.4023, 0.2582, 0.4358], ["O", 0.1025, 0.6224, 0.5137], ["Be", 0.6297, 0.5568, 0.0041], ["O", 0.9065, 0.1057, 0.8144], ["Be", 0.7715, 0.1151, 0.5583], ["O", 0.7345, 0.1816, 0.28], ["Be", 0.734, 0.3593, 0.5813], ["Ca", 0.7793, 0.7025, 0.9191], ["O", 0.5462, 0.465, 0.0434], ["O", 0.258, 0.781, 0.3799], ["Ca", 0.9223, 0.2375, 0.6739], ["O", 0.4426, 0.6964, 0.5213], ["O", 0.476, 0.9859, 0.4466], ["O", 0.4959, 0.4089, 0.8403], ["O", 0.4149, 0.2279, 0.6187], ["Ca", 0.4812, 0.8141, 0.3642], ["Be", 0.3493, 0.9965, 0.7182], ["Ca", 0.4947, 0.5711, 0.194], ["Ca", 0.5672, 0.8229, 0.1018], ["Ca", 0.2148, 0.1438, 0.6048], ["O", 0.0703, 0.2603, 0.5602], ["O", 0.4728, 0.9871, 0.7502], ["O", 0.3198, 0.51, 0.6683], ["Be", 0.9536, 0.0852, 0.9354], ["Be", 0.3891, 0.607, 0.7159], ["Ca", 0.0743, 0.8536, 0.9275], ["O", 0.4963, 0.3992, 0.3344], ["Be", 0.3111, 0.6844, 0.2922], ["Ca", 0.5902, 0.2807, 0.2226], ["O", 0.8887, 0.8581, 0.925], ["Be", 0.846, 0.198, 0.8858], ["Ca", 0.7561, 0.7115, 0.2594], ["Ca", 0.7506, 0.0917, 0.119], ["O", 0.8612, 0.703, 0.43], ["O", 0.9168, 0.5765, 0.929], ["Be", 0.5817, 0.4362, 0.4232], ["O", 0.2023, 0.6468, 0.2183], ["Be", 0.5921, 0.4978, 0.7896], ["O", 0.5379, 0.5178, 0.5129], ["Ca", 0.3063, 0.7014, 0.9351], ["O", 0.1174, 0.6578, 0.9155], ["Ca", 0.2092, 0.1162, 0.9375], ["O", 0.7303, 0.2228, 0.6169], ["O", 0.649, 0.7132, 0.5826], ["Ca", 0.4, 0.2114, 0.8108], ["O", 0.8241, 0.6425, 0.6848], ["Ca", 0.2842, 0.7743, 0.5763], ["O", 0.4802, 0.1529, 0.3017], ["Be", 0.3702, 0.0084, 0.5076], ["O", 0.0762, 0.9049, 0.2375], ["O", 0.6025, 0.1912, 0.7992], ["O", 0.3117, 0.9515, 0.6009], ["Be", 0.9623, 0.0064, 0.5465], ["Be", 0.0244, 0.5851, 0.8601], ["O", 0.5981, 0.6333, 0.3449], ["Ca", 0.0404, 0.451, 0.5826], ["Be", 0.4036, 0.0532, 0.3463], ["O", 0.2057, 0.1954, 0.1321], ["O", 0.6963, 0.0207, 0.5361], ["Ca", 0.7497, 0.5699, 0.5082], ["O", 0.0189, 0.1987, 0.3423], ["O", 0.4081, 0.7407, 0.2027], ["O", 0.6932, 0.382, 0.4526], ["O", 0.338, 0.518, 0.9564], ["O", 0.2781, 0.3882, 0.4034], ["O", 0.3472, 0.9818, 0.2541], ["O", 0.7951, 0.2951, 0.8268], ["O", 0.9417, 0.7336, 0.1883], ["O", 0.0782, 0.041, 0.5084], ["O", 0.387, 0.0531, 0.974], ["Ca", 0.2547, 0.8458, 0.1719], ["Ca", 0.6331, 0.3201, 0.942], ["O", 0.3061, 0.0978, 0.4378], ["Ca", 0.22, 0.4645, 0.8145], ["Ca", 0.1564, 0.309, 0.2799], ["Ca", 0.5654, 0.0381, 0.9201], ["Ca", 0.8453, 0.2665, 0.3908], ["O", 0.2671, 0.0773, 0.7677], ["O", 0.3405, 0.7179, 0.751], ["Ca", 0.1863, 0.9657, 0.3769], ["Ca", 0.2724, 0.5465, 0.495], ["Ca", 0.3837, 0.1247, 0.1411], ["O", 0.9127, 0.9024, 0.6003], ["O", 0.5204, 0.5939, 0.7189], ["Ca", 0.7465, 0.846, 0.4861], ["O", 0.055, 0.0321, 0.9778], ["Ca", 0.5576, 0.1008, 0.6341], ["O", 0.2486, 0.8761, 0.9879], ["Ca", 0.4725, 0.4032, 0.6498], ["Ca", 0.8368, 0.4813, 0.7816], ["Be", 0.9645, 0.8605, 0.1864], ["Be", 0.4923, 0.6071, 0.4238], ["O", 0.0397, 0.5035, 0.7598], ["O", 0.2488, 0.2939, 0.8805], ["Ca", 0.244, 0.3658, 0.0485], ["O", 0.6573, 0.8696, 0.3016], ["Be", 0.3661, 0.4483, 0.3196], ["O", 0.589, 0.1846, 0.0616], ["Be", 0.2152, 0.5227, 0.1935], ["Be", 0.3646, 0.9267, 0.9644], ["Ca", 0.0237, 0.6026, 0.0805], ["Be", 0.7214, 0.7164, 0.688], ["O", 0.1126, 0.4552, 0.1563], ["O", 0.8871, 0.9482, 0.1332], ["O", 0.3223, 0.4486, 0.1972], ["O", 0.6987, 0.8034, 0.7766], ["O", 0.8931, 0.1201, 0.5231], ["Be", 0.6903, 0.2711, 0.7393], ["O", 0.3803, 0.5825, 0.3509], ["Ca", 0.5117, 0.8041, 0.7719], ["O", 0.6581, 0.6581, 0.0777], ["Ca", 0.065, 0.7099, 0.3401], ["Be", 0.4519, 0.4668, 0.9469], ["Ca", 0.6321, 0.0446, 0.3585]]}, "structure_after_r2scan": {"lattice_angstrom": [[12.021, -0.033, -0.036], [-0.033, 11.856, 0.051], [-0.036, 0.051, 12.191]], "sites_fractional": [["Be", 0.0318, 0.1698, 0.4694], ["Ca", 0.0319, 0.0886, 0.1606], ["O", 0.4621, 0.8399, 0.9486], ["O", 0.6689, 0.54, 0.886], ["Ca", 0.8338, 0.9342, 0.7645], ["Be", 0.8247, 0.9097, 0.0295], ["O", 0.6597, 0.4056, 0.6949], ["Be", 0.5365, 0.6343, 0.5911], ["Ca", 0.9643, 0.7242, 0.5881], ["O", 0.8618, 0.4098, 0.5891], ["O", 0.8713, 0.1634, 0.0007], ["O", 0.6976, 0.9312, 0.0228], ["Ca", 0.4242, 0.2644, 0.4358], ["O", 0.1114, 0.6301, 0.5162], ["Be", 0.628, 0.5515, 0.0066], ["O", 0.9109, 0.1054, 0.8134], ["Be", 0.7734, 0.1188, 0.555], ["O", 0.7377, 0.1866, 0.276], ["Be", 0.7332, 0.3616, 0.5796], ["Ca", 0.7719, 0.7066, 0.9236], ["O", 0.5478, 0.4542, 0.0458], ["O", 0.2598, 0.7855, 0.3748], ["Ca", 0.9248, 0.2416, 0.6734], ["O", 0.4426, 0.7009, 0.5183], ["O", 0.4781, 0.0003, 0.4491], ["O", 0.4953, 0.4033, 0.8422], ["O", 0.416, 0.2194, 0.6182], ["Ca", 0.4625, 0.829, 0.3639], ["Be", 0.3436, 0.9952, 0.7115], ["Ca", 0.4939, 0.5648, 0.193], ["Ca", 0.562, 0.8199, 0.1056], ["Ca", 0.2175, 0.1521, 0.6004], ["O", 0.0711, 0.2678, 0.5572], ["O", 0.4663, 0.984, 0.7479], ["O", 0.3137, 0.5034, 0.672], ["Be", 0.9512, 0.0818, 0.9361], ["Be", 0.3827, 0.6032, 0.7175], ["Ca", 0.0696, 0.8477, 0.9453], ["O", 0.5003, 0.4045, 0.3234], ["Be", 0.311, 0.6833, 0.2889], ["Ca", 0.593, 0.2884, 0.2143], ["O", 0.886, 0.8619, 0.9287], ["Be", 0.8475, 0.1977, 0.8814], ["Ca", 0.7559, 0.7064, 0.2632], ["Ca", 0.7484, 0.0917, 0.1188], ["O", 0.8625, 0.7035, 0.43], ["O", 0.9125, 0.5804, 0.9312], ["Be", 0.5887, 0.4618, 0.4074], ["O", 0.1999, 0.6461, 0.2186], ["Be", 0.5888, 0.4965, 0.7906], ["O", 0.5215, 0.512, 0.5146], ["Ca", 0.3058, 0.7001, 0.9346], ["O", 0.1176, 0.6519, 0.9233], ["Ca", 0.2083, 0.108, 0.935], ["O", 0.731, 0.2245, 0.6165], ["O", 0.6473, 0.7092, 0.5867], ["Ca", 0.4, 0.2019, 0.8126], ["O", 0.8291, 0.6533, 0.6881], ["Ca", 0.2783, 0.7749, 0.573], ["O", 0.4852, 0.1584, 0.2947], ["Be", 0.3697, 0.0237, 0.5046], ["O", 0.0767, 0.9051, 0.2374], ["O", 0.6062, 0.1862, 0.7979], ["O", 0.3083, 0.9579, 0.5912], ["Be", 0.9634, 0.0106, 0.5429], ["Be", 0.0219, 0.5835, 0.8659], ["O", 0.6103, 0.598, 0.354], ["Ca", 0.0437, 0.4577, 0.5887], ["Be", 0.4062, 0.063, 0.343], ["O", 0.2094, 0.1885, 0.1349], ["O", 0.699, 0.0223, 0.5304], ["Ca", 0.7535, 0.5695, 0.5136], ["O", 0.0203, 0.2007, 0.3418], ["O", 0.4083, 0.7397, 0.2018], ["O", 0.6941, 0.3901, 0.453], ["O", 0.3417, 0.516, 0.9592], ["O", 0.2887, 0.3846, 0.4058], ["O", 0.3582, 0.9798, 0.2554], ["O", 0.7972, 0.2968, 0.8232], ["O", 0.9408, 0.7309, 0.1895], ["O", 0.0799, 0.0448, 0.5058], ["O", 0.3901, 0.0539, 0.9678], ["Ca", 0.255, 0.8487, 0.1719], ["Ca", 0.6361, 0.3144, 0.9385], ["O", 0.3069, 0.1102, 0.4278], ["Ca", 0.2176, 0.4634, 0.8207], ["Ca", 0.1684, 0.3012, 0.2866], ["Ca", 0.5684, 0.0288, 0.9165], ["Ca", 0.8473, 0.2741, 0.3871], ["O", 0.2607, 0.074, 0.7633], ["O", 0.3328, 0.7162, 0.7487], ["Ca", 0.1864, 0.9736, 0.3748], ["Ca", 0.2806, 0.5421, 0.4969], ["Ca", 0.3922, 0.1236, 0.135], ["O", 0.914, 0.9055, 0.5969], ["O", 0.5142, 0.5923, 0.7194], ["Ca", 0.7419, 0.8443, 0.4867], ["O", 0.0526, 0.0312, 0.9834], ["Ca", 0.5609, 0.0943, 0.6343], ["O", 0.2487, 0.8777, 0.9887], ["Ca", 0.4705, 0.3983, 0.653], ["Ca", 0.8354, 0.4857, 0.7822], ["Be", 0.9633, 0.8601, 0.1895], ["Be", 0.4888, 0.6069, 0.4264], ["O", 0.0368, 0.5006, 0.767], ["O", 0.2496, 0.2896, 0.8851], ["Ca", 0.2405, 0.3612, 0.0518], ["O", 0.6494, 0.8617, 0.3072], ["Be", 0.3693, 0.4474, 0.3188], ["O", 0.5878, 0.1796, 0.0595], ["Be", 0.2114, 0.5196, 0.1958], ["Be", 0.3655, 0.9255, 0.9607], ["Ca", 0.0184, 0.5955, 0.0843], ["Be", 0.7211, 0.7198, 0.6904], ["O", 0.1087, 0.4488, 0.1615], ["O", 0.8847, 0.9485, 0.1374], ["O", 0.3192, 0.447, 0.1989], ["O", 0.6957, 0.809, 0.7766], ["O", 0.8952, 0.1265, 0.5207], ["Be", 0.6917, 0.2715, 0.7375], ["O", 0.381, 0.5849, 0.3494], ["Ca", 0.5079, 0.7998, 0.7685], ["O", 0.6543, 0.6523, 0.083], ["Ca", 0.0687, 0.7121, 0.3397], ["Be", 0.4531, 0.4596, 0.9486], ["Ca", 0.6345, 0.0473, 0.3552]]}, "run_times": ["r²SCAN and HSE06 on the channel's crystal in our DFT code (4 atoms): 11 s on 16 vCPUs (Intel Xeon).", "melt, quench and vibrations of the glass with PET-MAD, 6 runs (126 atoms): 2,873 to 4,434 s each on 4 vCPUs (AMD EPYC).", "r²SCAN relaxation of the glass in our DFT code, 6 runs (126 atoms): 297 to 685 s each on 16 vCPUs (Intel Xeon).", "levels of the glass in our DFT code, once with HSE06 and twice with dielectric-dependent PBE0, 6 runs (126 atoms): 255 to 727 s each on 16 vCPUs (Intel Xeon).", "melt and quench of the insulator on the channel with PET-MAD, 10 runs (307 atoms): 1,385 to 1,849 s each on 16 vCPUs (AMD EPYC).", "r²SCAN relaxation of the stack in our DFT code, 10 runs (397 atoms): 502 to 1,401 s each on 16 vCPUs (Intel Xeon)."]}